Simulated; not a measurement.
{"formula": "MnInGaO4", "space_group": "Imma", "property": "magnetic ordering temperature, exchange couplings and magnons", "method": {"name": "r²SCAN linear response, with a classical Monte Carlo", "program": "The DFT code and UppASD 6.0.2", "known_error": "On insulators it came within a fifth of the measured ordering temperature for 10 of 16 in our first test, but within a quarter for only 3 of 11 in a second, where it gave 0.5 to 5 times the measured one."}, "notes": ["The spins are turned slightly, with all the electrons free to relax, and the energy is mapped on E = −Σ J e·e over pairs of unit vectors, so a positive J favours parallel spins.", "The response is on a k-mesh of 256 points, with 292 empty bands and a smearing of 0.1 eV.", "The response leaves out the U with which the crystal was relaxed.", "The Curie–Weiss temperature is much rougher than an ordering temperature, and can have the wrong sign where couplings compete.", "The remaining notes are on the crystal's structure and ground state.", "In our tests on oxides of divalent Mn or Ni, the gap in r²SCAN with a U was mostly too narrow, by up to 1.8 eV.", "r²SCAN+U can choose the wrong magnetic order, or give one to a crystal that really has none."], "caution": "Some of these results are doubtful; see the notes after them.", "structure": {"cell": {"a": 6.041, "b": 6.292, "c": 8.705}, "sites": [["Mn", "4c", 0.25, 0.25, 0.25], ["In", "4a", 0, 0, 0], ["Ga", "4e", 0, 0.25, 0.633], ["O", "8h", 0, -0.001, 0.2484], ["O", "8i", 0.2494, 0.25, 0.9986]], "relaxed_in": "r²SCAN+U (U = 1.7 eV on Mn)", "starting_structure": "a calculated one from the Alexandria database"}, "values": {"neel_temperature_K": null}, "ground_state": {"method": "r²SCAN+U", "program": "dft", "energy_above_hull_meV_per_atom": 52, "magnetic_order": "antiferromagnetic"}, "notes_on_the_results": {"notes": ["Since this calculation closes the gap, none of the figures below is given as a value.", "In this calculation it is a metal, although the ground state has a gap, so what follows are a metal's couplings and may be far from the insulator's. Its spins are Mn 4.96 μB, with what they induce around them.", "The chief couplings in meV, each with the first atom's number of such neighbours and how their spins lie: Mn–Mn −18.9 (2 at 3.02 Å, opposed), −0.22 (4 at 5.37 Å, parallel), −1.2 (4 at 6.16 Å, opposed), −0.6 (4 at 6.16 Å, opposed), −1.4 (2 at 6.29 Å, parallel), −0.43 (4 at 6.98 Å, opposed).", "All of one atom's couplings add up to: Mn +42.5 meV. In such a sum each counts as positive where it favours this order. The model fades them out between 7 and 14 Å, and each sum is of the faded ones, though the chief couplings are given whole. In the model, parallel spins lie 47 meV per spin above this order, with the structure held.", "In the model this order is stable against every small turn, so no spiral, canting or other order lies lower.", "In a classical Monte Carlo (UppASD) it orders at 68 K, against 165 K in mean field. The Curie–Weiss temperature is −198 K.", "Magnons, by UppASD's linear spin-wave theory without anisotropy: their band is 18 meV wide, and long waves travel at 8.4 km/s in the fastest direction and 1.8 in the slowest. The higher magnons would be broadened by the electrons' spin flips."]}, "run_times": {"this_property": ["r²SCAN single point (28 atoms, 54 k-points, spin-polarised, light settings): 9 s on 16 vCPUs (AMD EPYC).", "r²SCAN single point with exchange couplings (28 atoms, 256 k-points, spin-polarised): 31 min on 32 vCPUs (AMD EPYC).", "UppASD, classical Heisenberg Monte Carlo temperature scan with the model's ground state and spin waves (4 spins and 292 couplings per cell, supercells of some thousands of spins): 20 s on 16 vCPUs (AMD EPYC).", "Together these used 17 vCPU-hours."]}}